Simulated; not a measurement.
{"formula": "Zr4VNi4P4", "space_group": "I4/m", "property": "orbital make-up of the electronic states", "method": {"name": "r²SCAN, with Löwdin's projections of the states", "program": "our DFT code", "known_error": "In our tests on 61 crystals, our DFT code and VASP agreed within 0.05 eV on a centre and 1 point on a share nine times in ten, but another choice of orbitals often changes a share by 10 to 60% of itself, and typically moves a centre by 0.1 eV, or by 0.3 for an early metal's d and 0.7 for a metal's p."}, "notes": ["Our DFT code projects the states on free atoms' orbitals, made orthogonal by Löwdin's method, and our own script averages over energy, so counts and shares are approximate.", "A shell's centre is the mean energy of the middle 80% of its filled states, over all its element's atoms, and its marks are the means around their 10% and 90% points. Its count includes its share of the bonds, so a formally empty shell has one too.", "Energies are from the Fermi level, and states are counted down to −12 eV, or −17 for Zr 4d, V 3d and P 3p. A shell may have gaps between its marks, so its centre is a mean and needn't be a level. Weight in a distant band can pull a mark far out, and the centre too.", "Densities of states are of both spins, and are converged to about 5%, except beside narrow peaks and in dips. Those at the Fermi level are averaged over about 0.1 eV, so beside a steep edge they take in its tail.", "The rest of the states lies in shells that aren't named, such as most elements' outer s, or in no orbital, as between the atoms. Most metals' empty p shells aren't projected on, so their neighbours' counts and shares take in part of that weight."], "values": {"filled_shells": {"Zr 4d": {"electrons_per_atom": 3.3, "centre_eV": -2.76, "lower_mark_eV": -7.6, "upper_mark_eV": -0.5}, "V 3d": {"electrons_per_atom": 3.9, "centre_eV": -1.22, "lower_mark_eV": -3.7, "upper_mark_eV": -0.3}, "Ni 3d": {"electrons_per_atom": 8.9, "centre_eV": -2.18, "lower_mark_eV": -4.2, "upper_mark_eV": -0.8}, "P 3p": {"electrons_per_atom": 3.8, "centre_eV": -4.77, "lower_mark_eV": -6.5, "upper_mark_eV": -2.0}}, "states_at_the_fermi_level_per_eV_per_atom": 0.66, "mean_states_per_eV_per_atom_in_ranges_from_the_fermi_level": {"−1.5 to 0 eV": 0.97, "−0.3 to 0 eV": 0.7, "0 to 0.3 eV": 0.53, "0 to 1.5 eV": 0.43}, "shares_at_the_fermi_level_percent": {"Ni 3d": 38, "Zr 4d": 35, "V 3d": 13, "P 3p": 8, "the rest": 7}, "states_at_the_fermi_level_per_eV_per_atom_of_its_element": {"Zr 4d": 0.75, "V 3d": 1.14, "Ni 3d": 0.81, "P 3p": 0.16}}, "structure": {"cell": {"a": 10.04, "c": 3.655}, "sites": [["Zr", "8h", 0.3029, 0.3732, 0], ["V", "2a", 0, 0, 0], ["Ni", "8h", 0.108, 0.5803, 0], ["P", "8h", 0.0561, 0.2578, 0]], "relaxed_in": "r²SCAN", "starting_structure": "a calculated one, made by putting other elements into a structure from the Materials Project or the Crystallography Open Database and relaxing it with the learned potential PET-OMat"}, "ground_state": {"method": "r²SCAN", "program": "our DFT code", "energy_above_hull_meV_per_atom": 69, "magnetic_order": "none"}, "notes_on_the_results": {"notes": ["Within 1.5 eV of the Fermi level the density of states, per eV and atom and averaged over about 0.1 eV, is highest (1.41) at −1.10 eV. Within 1.5 eV of the Fermi level it is lowest (0.23) at +0.90 eV."]}, "run_times": {"this_property": ["Our DFT code, r²SCAN single point with density of states (13 atoms, 10×10×10 k-mesh, 19×19×19 k-mesh for the density of states): 86 s on 16 vCPUs (AMD EPYC)."]}}